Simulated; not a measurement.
{"formula": "Ru5Pt4", "space_group": "I4/mmm", "property": "relaxed structure and formation energy", "method": {"name": "r²SCAN", "program": "dft", "known_error": "On alloys and other crystals with few anions or none in our tests, it missed measured formation enthalpies by 0.05 eV per atom and volumes by 1.5% on average. Its competing phases and elements may have used any of our builds. Put on one zero, their energies agreed within 0.13 meV per atom in nine of ten, but about one magnetic run in fifty ended in another state."}, "notes": ["A learned potential took the relaxation's first steps, and DFT finished it. No distortion of lower symmetry was looked for, except any that an order of spins or orbitals brings, so the crystal may be unstable against one.", "The values with spin–orbit coupling rest on a further run, with no atom moved. All the others leave it out.", "The hull is built from a list of measured and predicted phases of these elements, in the same method. Most of those were relaxed by a learned potential and then loosely by DFT, which in a few left the potential's cell as it was.", "In our tests the cohesive energies of 22 transition metals missed by 0.4 eV per atom on average, and a compound carries its elements' errors in proportion.", "The states at the Fermi level are averaged over about 0.1 eV.", "A label such as Ru1 counts that element's sites, in the structure's order.", "The formation energy is relative to hcp Ru and fcc Pt.", "Our list of phases has no other structure of this formula, so none was compared."], "values": {"formation_energy_eV_per_atom": -0.019, "energy_above_hull_meV_per_atom": 14, "cohesive_energy_eV_per_atom": 6.04, "band_gap_eV": 0.0, "states_at_fermi_level_per_eV_per_atom": 0.85, "unenhanced_sommerfeld_coefficient_mJ_per_K2_per_mol_of_atoms": 2.0, "density_g_per_cm3": 16.63, "volume_Å3_per_atom": 14.26, "magnetic_order": "none", "formation_energy_with_spin_orbit_eV_per_atom": -0.016, "band_gap_with_spin_orbit_eV": 0.0, "states_at_fermi_level_with_spin_orbit_per_eV_per_atom": 0.85, "dimensions_of_bonding": 3, "is_polar": false, "nearest_neighbours_Å": {"Ru–Ru": 2.63, "Ru–Pt": 2.66}, "neighbours": {"Ru1": "4 Pt at 2.66 Å and 8 Ru at 2.67 Å [cuboctahedron]", "Ru2": "6 Ru (2 at 2.63, 2 at 2.67 and 2 at 2.82 Å) and 6 Pt (4 at 2.69 and 2 at 2.78 Å) [cuboctahedron]", "Pt": "7 Ru (1 at 2.66, 4 at 2.69 and 2 at 2.78 Å) and 5 Pt (4 at 2.79 and 1 at 2.87 Å) [cuboctahedron]"}, "lowest_mixture_of_other_formulas": [{"formula": "RuPt", "space_group": "P4/nmm", "share_of_atoms": 0.889, "formation_energy_eV_per_atom": -0.037, "structure_is_from": "Alexandria"}, {"formula": "Ru", "share_of_atoms": 0.111}], "energy_above_that_mixture_meV_per_atom": 14}, "structure": {"cell": {"a": 8.178, "c": 3.839}, "sites": [["Ru", "2a", 0, 0, 0], ["Ru", "8h", 0.3392, 0.3392, 0], ["Pt", "8i", 0.3247, 0, 0]], "relaxed_in": "r²SCAN", "before_relaxation": {"source": "a calculated one from the Alexandria database", "space_group": "I4/mmm", "cell": {"a": 8.252, "c": 3.87}, "sites": [["Ru", "2a", 0, 0, 0], ["Ru", "8h", 0.3388, 0.3388, 0], ["Pt", "8i", 0.3248, 0, 0]]}}, "notes_on_the_results": {"notes": ["The relaxed crystal is itself among the listed phases, one from Alexandria.", "No lower state came from starting with parallel or opposed spins."]}, "run_times": {"relaxation_and_ground_state": ["The learned potential PET-MAD, first guess at the structure, which DFT may not use (9 atoms): 11 s on 4 vCPUs (Intel Xeon).", "r²SCAN single point, 16 runs: from 9 s (9 atoms, 81 k-points, spin-polarised) to 42 s (18 atoms, 160 k-points, spin-polarised, light settings) on 4 vCPUs (AMD EPYC), summing to 5.1 min.", "r²SCAN single point (9 atoms, 320 k-points, spin-polarised, light settings): 15 s on 16 vCPUs (AMD EPYC).", "r²SCAN relaxation (9 atoms, 320 k-points, 5 steps): 17 s on 4 vCPUs (AMD EPYC).", "r²SCAN relaxation (9 atoms, 648 k-points, 3 steps): 9 s on 16 vCPUs (AMD EPYC).", "r²SCAN single point with band energies (9 atoms, 360 k-points, bands at 159 k-points): 27 s on 4 vCPUs (AMD EPYC).", "r²SCAN single point with density of states (9 atoms, 192 k-points, 1,536-point k-mesh for the density of states): 15 s on 4 vCPUs (AMD EPYC).", "r²SCAN+SOC single point with density of states (9 atoms, 192 k-points, 1,536-point k-mesh for the density of states): 18 s on 16 vCPUs (AMD EPYC).", "Together these used 36 vCPU-minutes."]}}